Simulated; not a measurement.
{"formula": "HfZrCo2Zn", "space_group": "Imm2", "property": "orbital make-up of the electronic states", "method": {"name": "r²SCAN, with Löwdin's projections of the states", "program": "our DFT code", "known_error": "In our tests on 61 crystals, our DFT code and VASP agreed within 0.05 eV on a centre and 1 point on a share nine times in ten, but another choice of orbitals often changes a share by 10 to 60% of itself, and typically moves a centre by 0.1 eV, or by 0.3 for an early metal's d and 0.7 for a metal's p."}, "notes": ["Our DFT code projects the states on free atoms' orbitals, made orthogonal by Löwdin's method, and our own script averages over energy, so counts and shares are approximate.", "A shell's centre is the mean energy of the middle 80% of its filled states, over all its element's atoms, and its marks are the means around their 10% and 90% points. Its count includes its share of the bonds, so a formally empty shell has one too.", "In our tests against measurement (in arXiv:1505.05245 and arXiv:2007.11150), r²SCAN put the d states of Zn and Cd 1.6 to 3.2 eV too high.", "Energies are from the Fermi level, and states are counted down to −12 eV, or −17 for Hf 5d, Zr 4d and Zn 3d. A shell may have gaps between its marks, so its centre is a mean and needn't be a level. Weight in a distant band can pull a mark far out, and the centre too.", "Densities of states are of both spins, and are converged to about 5%, except beside narrow peaks and in dips. Those at the Fermi level are averaged over about 0.1 eV, so beside a steep edge they take in its tail.", "The rest of the states lies in shells that aren't named, such as most elements' outer s, or in no orbital, as between the atoms. Most metals' empty p shells aren't projected on, so their neighbours' counts and shares take in part of that weight.", "These states are calculated without spin–orbit coupling, which would split Hf 5d.", "The remaining notes are on the crystal's structure and ground state.", "r²SCAN puts the magnetic metals Cr, Fe and Co too low in energy beside many of their compounds, so one that has been made can seem unstable, most of all where that element is among its competing phases.", "r²SCAN can give a metal moments that are too large, or that the real one lacks, and can choose the wrong order."], "structure": {"cell": {"a": 4.106, "b": 5.122, "c": 7.432}, "sites": [["Hf", "2a", 0, 0, 0], ["Zr", "2a", 0, 0, 0.417], ["Co", "4d", 0, 0.2823, 0.7066], ["Zn", "2b", 0, 0.5, 0.2084]], "relaxed_in": "r²SCAN", "starting_structure": "a calculated one from the Open Quantum Materials Database"}, "values": {"filled_shells": {"Hf 5d": {"electrons_per_atom": 3.2, "centre_eV": -2.31, "lower_mark_eV": -4.9, "upper_mark_eV": -0.4}, "Zr 4d": {"electrons_per_atom": 3.3, "centre_eV": -2.29, "lower_mark_eV": -4.8, "upper_mark_eV": -0.4}, "Co 3d": {"electrons_per_atom": 7.9, "centre_eV": -2.18, "lower_mark_eV": -3.5, "upper_mark_eV": -1.0}, "Zn 3d": {"electrons_per_atom": 9.9, "centre_eV": -7.39, "lower_mark_eV": -7.5, "upper_mark_eV": -7.2}}, "states_at_the_fermi_level_per_eV_per_atom": 0.53, "mean_states_per_eV_per_atom_in_ranges_from_the_fermi_level": {"−1.5 to 0 eV": 0.85, "−0.3 to 0 eV": 0.67, "0 to 0.3 eV": 0.54, "0 to 1.5 eV": 0.86}, "shares_at_the_fermi_level_percent": {"Co 3d": 28, "Zr 4d": 27, "Hf 5d": 25, "the rest": 19}, "states_at_the_fermi_level_per_eV_per_atom_of_its_element": {"Hf 5d": 0.66, "Zr 4d": 0.73, "Co 3d": 0.37, "Zn 3d": 0.012}}, "ground_state": {"method": "r²SCAN", "program": "our DFT code", "energy_above_hull_meV_per_atom": 72, "magnetic_order": "antiferromagnetic"}, "notes_on_the_results": {"notes": ["Within 1.5 eV of the Fermi level the density of states, per eV and atom and averaged over about 0.1 eV, is highest (1.60) at the lower end of that range. Within 1.5 eV of the Fermi level it is lowest (0.48) at +0.05 eV."]}, "run_times": {"this_property": ["Our DFT code, r²SCAN single point with density of states (10 atoms, 315 k-points, 1,872-point k-mesh for the density of states, spin-polarised): 42 s on 16 vCPUs (AMD EPYC)."]}}